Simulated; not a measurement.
{"formula": "SrZrO3", "space_group": "R-3c", "property": "effective masses", "method": {"name": "r²SCAN without spin–orbit coupling or phonons, as the bare bands' conductivity masses, averaged over each edge's carriers at 300 K", "program": "The DFT code and BoltzTraP2 26.3.1", "known_error": "In our tests against HSE06 with spin–orbit coupling, r²SCAN's mean masses were 8% off for the electrons of 12 semiconductors and 13% off for the holes of nine, which were mostly too light."}, "notes": ["A carrier's mass is the harmonic mean over directions.", "The distance to the next band is the least at one k-point, among the states within 0.1 eV of the edge.", "Coordinates of k are in the reciprocal axes of the conventional cell.", "The remaining notes are on the crystal's structure and ground state.", "The gap in r²SCAN is typically 20 to 30% too narrow, by our tests."], "structure": {"cell": {"a": 5.837, "c": 14.178}, "sites": [["Sr", "6a", 0, 0, 0.25], ["Zr", "6b", 0, 0, 0], ["O", "18e", 0.4324, 0, 0.25]], "relaxed_in": "r²SCAN", "starting_structure": "a calculated one from the Open Quantum Materials Database"}, "values": {"electron_mass_mₑ": 0.84, "electron_masses_by_direction_mₑ": {"in the ab plane": 0.84, "along c": 0.85}, "electron_density_of_states_mass_mₑ": 0.85, "effective_density_of_conduction_states_at_300_K_per_cm3": 2e+19, "conduction_bottom_at": "Γ", "distance_to_the_next_conduction_band_eV": 0.07, "hole_mass_mₑ": 2.9, "hole_masses_by_direction_mₑ": {"in the ab plane": 2.5, "along c": 4.1}, "hole_density_of_states_mass_mₑ": 9.3, "effective_density_of_valence_states_at_300_K_per_cm3": 7.1e+20, "valence_top_at": "zone-boundary point k = (0, 0.5, 1)", "distance_to_the_next_valence_band_eV": 0.1}, "ground_state": {"method": "r²SCAN", "program": "dft", "energy_above_hull_meV_per_atom": 7, "magnetic_order": "none"}, "notes_on_the_results": {"notes": ["The remaining notes are on the crystal's structure and ground state.", "The crystal lies 7 meV per atom above another structure of this formula, a measured one (COD 1528398) in space group Pnma."]}, "run_times": {"this_property": ["r²SCAN single point with band energies, 3 runs (10 atoms, 4×4×4 k-mesh): from 8 s (bands at 35 k-points) to 9 s (bands at 44 k-points) on 4 vCPUs (AMD EPYC), summing to 25 s.", "r²SCAN single point with band energies, 4 runs (10 atoms, 4×4×4 k-mesh): from 7 s to 16 s (both of those: bands at 320 k-points) on 16 vCPUs (AMD EPYC), summing to 44 s.", "BoltzTraP2, band interpolation and Boltzmann transport (10 atoms, 9 bands, 580 irreducible k-points): 35 s on 4 vCPUs (AMD EPYC).", "Together these used 16 vCPU-minutes."]}}